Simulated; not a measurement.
{"formula": "LiCuP3O9", "space_group": "P2_12_12_1", "property": "magnetic ordering temperature, exchange couplings and magnons", "method": {"name": "r²SCAN+U (U = 3 eV on Cu) fit to collinear orders' energies, with a classical Monte Carlo", "program": "The DFT code and UppASD 6.0.2", "known_error": "Our tests had too few crystals with such spins to give its error."}, "notes": ["These values belong to the calculated collinear order, which may well not be the real one, and another order would have others.", "The couplings are from the energies of collinear orders, with the relaxed crystal held. 16 runs were made, in cells of up to 112 atoms. The k-meshes have 8 to 27 points.", "The magnons are from linear spin-wave theory without anisotropy.", "Without a U, this fit gave KCuF₃ five times its measured temperature, so with spins on Cu its temperatures may be far too high.", "The Curie–Weiss temperature is much rougher than an ordering temperature, and can have the wrong sign where couplings compete.", "A coupling's neighbours are the number of such pairs that an atom of its first site has, on average.", "With the same couplings, quantum spins S would have mean-field and Curie–Weiss temperatures (S + 1)/S times as large as these classical ones.", "With a U the couplings and magnons may still be too strong. Classical spins order too low, which can hide that in the temperature.", "The remaining notes are on the crystal's structure and ground state.", "In our tests on ten oxides and oxychlorides of divalent Cu, the gap in r²SCAN with a U missed measured ones by 0.4 eV on average, and was from 1.0 too narrow to 0.4 too wide.", "r²SCAN+U can choose the wrong magnetic order, or give one to a crystal that really has none."], "caution": "The crystal's structure or ground state is in some doubt; see the notes after the results.", "structure": {"cell": {"a": 8.202, "b": 8.625, "c": 8.714}, "sites": [["Li", "4a", 0.121, 0.0857, 0.1112], ["Cu", "4a", 0.0969, 0.8619, 0.3831], ["P", "4a", 0.0453, 0.6856, 0.0512], ["P", "4a", 0.0676, 0.0597, 0.7332], ["P", "4a", 0.2231, 0.5735, 0.5637], ["O", "4a", 0.0305, 0.2005, 0.6174], ["O", "4a", 0.0615, 0.0858, 0.3489], ["O", "4a", 0.0872, 0.8422, 0.1074], ["O", "4a", 0.1112, 0.5229, 0.7037], ["O", "4a", 0.1198, 0.6381, 0.4371], ["O", "4a", 0.1279, 0.9248, 0.6443], ["O", "4a", 0.1392, 0.3278, 0.1196], ["O", "4a", 0.1663, 0.1196, 0.8652], ["O", "4a", 0.2098, 0.5907, 0.0117]], "relaxed_in": "r²SCAN+U (U = 3 eV on Cu)", "starting_structure": "a measured one from the Crystallography Open Database"}, "values": {"neel_temperature_K": 0.3, "mean_field_temperature_K": 0.97, "curie_weiss_temperature_K": -0.86, "model_keeps_the_order": true, "magnon_bandwidth_meV": 0.53, "fastest_magnon_speed_km_per_s": 0.29, "slowest_magnon_speed_km_per_s": 0.07, "mean_spins_with_what_they_induce_μB": {"Cu": 1.0}, "chief_couplings": [{"pair": "Cu–Cu", "distance_Å": 4.97, "neighbours": 2, "spins": "opposed", "J_meV": -0.12}, {"pair": "Cu–Cu", "distance_Å": 8.02, "neighbours": 2, "spins": "parallel", "J_meV": 0.01}]}, "ground_state": {"method": "r²SCAN+U", "program": "dft", "energy_above_hull_meV_per_atom": 0, "magnetic_order": "antiferromagnetic", "kind_of_order_is_decided_in_this_method": false}, "notes_on_the_results": {"notes": ["They are fitted to E = −Σ J e·e over pairs of unit vectors, so a positive J favours parallel spins. There are 7 couplings, out to 8.1 Å, which take in those of longer bonds. Of the couplings, 5 are too small to tell from none, and taken as none. The fit misses the energies by 0.01 meV per spin, where those energies span 0.25 meV per spin.", "All of one atom's couplings add up to: Cu +0.25 meV. In such a sum each counts as positive where it favours this order. In the model, parallel spins lie 0.24 meV per spin above this order, with the structure held.", "In the model this order is stable against every small turn, so no spiral, canting or other order lies lower.", "The remaining notes are on the crystal's structure and ground state.", "The magnetic order is undecided, since the lowest states are too close to rank with confidence.", "The gap depends on the order: in r²SCAN+U and on the same k-points, another state, with a net moment of 1.0 μB per formula unit, has a gap that is 0.08 eV narrower."]}, "run_times": {"this_property": ["r²SCAN+U single point, 16 runs (spin-polarised): from 27 s (56 atoms, 3×3×3 k-mesh) to 53 s (112 atoms, 8 k-points) on 16 vCPUs (AMD EPYC), summing to 11 min.", "UppASD, classical Heisenberg Monte Carlo temperature scan with the model's ground state and spin waves (4 spins and 8 couplings per cell, supercells of some thousands of spins): 20 s on 16 vCPUs (AMD EPYC).", "Together these used 2.9 vCPU-hours."]}}